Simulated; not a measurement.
{"formula": "Sr2ScUS6", "space_group": "P2_1/c", "property": "altermagnetism and spin splitting", "method": {"name": "r²SCAN", "program": "dft", "known_error": "Its classing of a given order agreed with a second analysis for all 137 antiferromagnets in our tests, so it is as sure as the calculated order and structure."}, "notes": ["These values belong to the calculated collinear order, which may well not be the real one, and another order would have others.", "In the calculated order, spins are opposed in all of the U–U pairs at 6.84 Å and in none at 7.01 Å. The real crystal's pattern can be another.", "The values leave out spin–orbit coupling.", "The remaining notes are on the crystal's structure and ground state.", "A partly filled 5f shell has several states in r²SCAN, and a calculation can end in one that is up to 0.1 eV per atom above the lowest, with another gap and another ranking of the magnetic orders.", "The moments on uranium are the spins alone, without the orbital moment, which opposes the spin and is usually as large or larger. The real moments on uranium, and their order, may be quite different, or they may vanish.", "r²SCAN puts the filled 5f levels of uranium too high and the empty ones too low, so the real gap may be much wider than r²SCAN's.", "With spin–orbit coupling a gap in r²SCAN is usually too narrow, so it needn't be nearer the real one than the gap without.", "r²SCAN can choose the wrong magnetic order, or give one to a crystal that really has none."], "caution": "The crystal's structure or ground state is in some doubt; see the notes after the results.", "values": {"is_altermagnet": false, "largest_spin_moment_within_a_sphere_μB": 1.17, "best_other_order_less_best_altermagnet_meV_per_magnetic_atom": -0.8}, "structure": {"cell": {"a": 6.838, "b": 7.254, "c": 12, "beta": 124.29}, "sites": [["Sr", "4e", 0.2238, 0.0775, 0.7484], ["Sc", "2a", 0, 0, 0], ["U", "2d", 0.5, 0, 0.5], ["S", "4e", 0.1398, 0.1982, 0.4481], ["S", "4e", 0.2534, 0.6961, 0.4477], ["S", "4e", 0.349, 0.0254, 0.2476]], "relaxed_in": "r²SCAN", "starting_structure": "a calculated one from the Alexandria database"}, "ground_state": {"method": "r²SCAN", "program": "dft", "energy_above_hull_meV_per_atom": 0, "magnetic_order": "antiferromagnetic"}, "notes_on_the_results": {"notes": ["It isn't an altermagnet, since a translation takes one spin's atoms to the other's, which makes the two spins' bands the same at every k-point. Of the orders that were searched, the best altermagnet lies 0.8 meV per U higher. That compares the best order of each sort on the structure and k-points of the search's rougher runs, and so leaves out what each gains by relaxing.", "The remaining notes are on the crystal's structure and ground state.", "The ground state's band edges weren't searched for again with spin–orbit coupling, so its gap with that may be too wide."]}}